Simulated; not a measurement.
{"formula": "AlN", "space_group": "F-43m", "property": "relaxed structure and ground state", "method": {"name": "vdW-DF-cx", "program": "VASP 6.6.1", "in_general": "The crystal is relaxed with density functional theory in VASP, a plane-wave PAW code, using vdW-DF-cx, a nonlocal van der Waals functional, with spin. DFT starts from a learned potential's guess (PET-MAD or PET-OMat) where that lies near the starting structure, and from the starting structure too where the guess goes far. A few collinear magnetic orders are tried wherever a moment survives, and the relaxation keeps the starting symmetry unless such an order lowers it. All this is at 0 K, for perfectly ordered crystals, without zero-point energy, spin–orbit coupling or a Hubbard U. VASP gives the energies, forces and stresses, and our own optimiser moves the atoms and the cell, with the stress corrected for the finite cutoff."}, "structure": {"cell": {"a": 4.388}, "sites": [["Al", "4a", 0, 0, 0], ["N", "4c", 0.25, 0.25, 0.25]], "relaxed_in": "vdW-DF-cx", "starting_structure": "a calculated one from the Materials Cloud three-dimensional crystals database, as copied in the data set Massive Atomic Diversity", "before_relaxation": {"space_group": "F-43m", "cell": {"a": 4.378}, "sites": [["Al", "4a", 0, 0, 0], ["N", "4c", 0.25, 0.25, 0.25]]}}, "values": {"volume_Å3_per_atom": 10.56, "density_g_per_cm3": 3.22, "formation_energy_eV_per_atom": -1.522, "band_gap_eV": 3.27, "least_direct_gap_eV": 4.12, "magnetic_order": "none"}, "notes_on_the_results": {"notes": ["Relaxed AlN: space group F-43m, 2 atoms in the primitive cell, 10.56 Å³ per atom, 3.22 g/cm³", "Neighbours: Al has 4 N at 1.90 Å [AlN₄ tetrahedron]. N has 4 Al at 1.90 Å. The shortest Al–Al distance is 3.10 Å.", "Formation energy: −1.522 eV per atom, from fcc Al (space group Fm-3m) and N₂ molecules.", "Magnetism: no moments survive from a start with parallel spins.", "Band gap (vdW-DF-cx): 3.27 eV, indirect, from Γ to X. The least direct gap is 4.12 eV, at Γ."]}, "run_times": {"this_calculation": ["VASP, vdW-DF-cx single point, 2 runs (2 atoms): 8 s (6×6×6 k-mesh, spin-polarised, light settings) and 11 s (10×10×10 k-mesh) on 16 vCPUs (AMD EPYC).", "The learned potential PET-OMat, finite-difference Hessian to precondition DFT's relaxation (2 atoms): 6 s on 4 vCPUs (AMD EPYC).", "VASP, vdW-DF-cx relaxation (2 atoms, 6×6×6 k-mesh, 3 steps): 12 s on 16 vCPUs (AMD EPYC).", "VASP, vdW-DF-cx single point with band energies (2 atoms, 432 k-points, bands at 120 k-points): 13 s on 16 vCPUs (AMD EPYC).", "Together these used 12 vCPU-minutes."]}}